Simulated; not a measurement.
{"formula": "C8H12N2NiO4S2", "space_group": "P2_1", "property": "effective masses", "method": {"name": "r²SCAN+rVV10 without spin–orbit coupling or phonons, as the bare bands' conductivity masses, averaged over each edge's carriers at 300 K", "program": "The DFT code and BoltzTraP2 26.3.1", "known_error": "We have no test on magnets or on bands as narrow as its electrons' and holes', whose masses depend strongly on the functional, and whose real carriers often hop as small polarons."}, "notes": ["The layers lie in the ab plane.", "A carrier's mass is the harmonic mean over directions.", "The distance to the next band is the least at one k-point, among the states within 0.1 eV of the edge.", "A density-of-states mass is that of one band with both spins which would hold as many carriers.", "The moments are held in their order, which a real crystal may have lost at 300 K. Another order, even of nearly the same energy, can halve or double a heavy mass.", "Values are capped at 50 mₑ. A heavier mass is only rough, and the interpolation's noise can make it far too light.", "Coordinates of k are in the reciprocal axes of the conventional cell.", "The remaining notes are on the crystal's structure and ground state.", "Without a U, the gap in r²SCAN+rVV10 of a compound with moments on an open d shell can be several times too narrow.", "r²SCAN+rVV10 can choose the wrong magnetic order, or give one to a crystal that really has none."], "caution": "Some of these results are doubtful; see the notes after them.", "structure": {"cell": {"a": 5.864, "b": 9.956, "c": 9.74, "beta": 88.83}, "sites": [["N", "2a", 0.0302, 0, 0.1229], ["N", "2a", 0.2623, 0.0797, 0.7302], ["H", "2a", 0.1428, 0.2228, 0.3114], ["H", "2a", 0.0778, 0.4213, 0.8925], ["H", "2a", 0.1344, 0.27, 0.6752], ["H", "2a", 0.1553, 0.0394, 0.6603], ["H", "2a", 0.1311, 0.6981, 0.6133], ["H", "2a", 0.2053, 0.5725, 0.3912], ["H", "2a", 0.237, 0.8489, 0.2062], ["H", "2a", 0.2761, 0.5942, 0.8146], ["H", "2a", 0.362, 0.2702, 0.7938], ["H", "2a", 0.3637, 0.0119, 0.1972], ["H", "2a", 0.4185, 0.5072, 0.5005], ["H", "2a", 0.4576, 0.906, 0.7061], ["Ni", "2a", 0.1434, 0.038, 0.9271], ["C", "2a", 0.0012, 0.6532, 0.6802], ["C", "2a", 0.0703, 0.7404, 0.9161], ["C", "2a", 0.0948, 0.6182, 0.8223], ["C", "2a", 0.2062, 0.9562, 0.2172], ["C", "2a", 0.2936, 0.2219, 0.7028], ["C", "2a", 0.3863, 0.5322, 0.1481], ["C", "2a", 0.3874, 0.5688, 0.4103], ["C", "2a", 0.4856, 0.014, 0.7165], ["O", "2a", 0.064, 0.2339, 0.981], ["O", "2a", 0.1861, 0.8401, 0.8787], ["O", "2a", 0.1743, 0.5209, 0.1575], ["O", "2a", 0.4951, 0.0524, 0.9594], ["S", "2a", 0.0985, 0.9958, 0.3896], ["S", "2a", 0.4989, 0.7367, 0.4412]], "relaxed_in": "r²SCAN+rVV10", "starting_structure": "a measured one from the Crystallography Open Database"}, "values": {"electron_mass_mₑ": "over 50", "electron_masses_by_direction_mₑ": {"along b": 37, "at 15° from [101]": "over 50", "at 13° from [10−1]": "over 50"}, "electron_mass_within_layers_mₑ": "over 50", "electron_density_of_states_mass_mₑ": 15, "effective_density_of_conduction_states_at_300_K_per_cm3": 1.5e+21, "conduction_bottom_at": "Γ", "distance_to_the_next_conduction_band_of_its_spin_eV": 0.0, "distance_to_the_conduction_bottom_of_the_other_spin_eV": 0.57, "hole_mass_mₑ": 4.7, "hole_masses_by_direction_mₑ": {"at 8° from the normal to the ab plane": 3.3, "along b": 3.8, "at 8° from a": 14}, "hole_mass_within_layers_mₑ": 5.9, "hole_density_of_states_mass_mₑ": 2.8, "effective_density_of_valence_states_at_300_K_per_cm3": 1.2e+20, "valence_top_at": "zone-boundary point k = (0, 0, 0.5)", "distance_to_the_next_valence_band_of_its_spin_eV": 0.0, "distance_to_the_valence_top_of_the_other_spin_eV": 0.41}, "ground_state": {"method": "r²SCAN+rVV10", "program": "dft", "energy_above_hull_meV_per_atom": 196, "magnetic_order": "ferromagnetic", "kind_of_order_is_decided_in_this_method": false}, "notes_on_the_results": {"notes": ["Electrons, whose edge lies at Γ: 37.4 mₑ along b, 140 at 15° from [101] and 290 at 13° from [10−1], with a harmonic mean of 81. Within the layers the mass runs from 37.4 mₑ along b to 190 along a, with a harmonic mean of 63, or 42.8 with the heavier counted as 50. Their density-of-states mass, that of one band with both spins which would hold as many carriers as all their valleys do, is 15.1 mₑ. At the edge's own wavevector, the next band of its spin lies 0.06 eV higher. Among the states within 0.1 eV of the edge, that vertical distance falls to zero. The other spin's edge lies about 0.57 eV higher.", "The gap of these bands, 2.97 eV, is well under HSE06's, 5.01, but HSE06 can overstate the gaps of such compounds, so either may be the nearer.", "The remaining notes are on the crystal's structure and ground state.", "Its volume ends 6% smaller than in the measured structure from which it began. The calculation leaves out thermal and zero-point expansion.", "The magnetic order is undecided, since the lowest states are too close to rank with confidence.", "The gap depends on the order: in r²SCAN+rVV10 and on the same k-points, another state, with opposed spins and no net moment, has a gap that is 0.07 eV wider."]}, "run_times": {"this_property": ["r²SCAN+rVV10 single point with band energies, 6 runs (58 atoms, 72 k-points, spin-polarised): from 66 s (bands at 1 k-point) to 4.0 min (bands at 320 k-points) on 16 vCPUs (AMD EPYC), summing to 16 min.", "BoltzTraP2, band interpolation and Boltzmann transport (58 atoms, 8 bands, 295 irreducible k-points): 3 s on 4 vCPUs (Intel Xeon).", "Together these used 4.3 vCPU-hours."]}}